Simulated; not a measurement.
{"formula": "C17H14CuN3S", "space_group": "P-1", "property": "orbital make-up of the electronic states", "method": {"name": "r²SCAN+rVV10, with Löwdin's projections of the states", "program": "our DFT code", "known_error": "In our tests on 61 crystals, our DFT code and VASP agreed within 0.05 eV on a centre and 1 point on a share nine times in ten, but another choice of orbitals often changes a share by 10 to 60% of itself, and typically moves a centre by 0.1 eV, or by 0.3 for an early metal's d and 0.7 for a metal's p."}, "notes": ["Our DFT code projects the states on free atoms' orbitals, made orthogonal by Löwdin's method, and our own script averages over energy, so counts and shares are approximate.", "A shell's centre is the mean energy of the middle 80% of its filled states, over all its element's atoms, and its marks are the means around their 10% and 90% points. Its count includes its share of the bonds, so a formally empty shell has one too.", "Energies are from the valence-band top, and states are counted down to −12 eV. A shell may have gaps between its marks, so its centre is a mean and needn't be a level. Weight in a distant band can pull a mark far out, and the centre too.", "The shares of the highest filled and the lowest empty state are means over any states that are degenerate with them. Those within 0.3 eV can differ, since a flatter band nearby can outweigh that state.", "The rest of the states lies in shells that aren't named, such as most elements' outer s, or in no orbital, as between the atoms. Most metals' empty p shells aren't projected on, so their neighbours' counts and shares take in part of that weight.", "The remaining notes are on the crystal's structure and ground state.", "r²SCAN+rVV10 puts Cu's and Ag's filled d levels too high, so such a compound's gap is typically 0.6 to 1.1 eV too narrow, and can close."], "caution": "Some of these results are doubtful; see the notes after them.", "values": {"filled_shells": {"N 2p": {"electrons_per_atom": 3.5, "centre_eV": -4.94, "lower_mark_eV": -8.5, "upper_mark_eV": -1.6}, "H 1s": {"electrons_per_atom": 0.7, "centre_eV": -6.66, "lower_mark_eV": -10.5, "upper_mark_eV": -4.1}, "Cu 3d": {"electrons_per_atom": 9.7, "centre_eV": -1.38, "lower_mark_eV": -3.6, "upper_mark_eV": -0.4}, "C 2p": {"electrons_per_atom": 2.7, "centre_eV": -5.82, "lower_mark_eV": -10.0, "upper_mark_eV": -2.2}, "S 3p": {"electrons_per_atom": 4.3, "centre_eV": -3.9, "lower_mark_eV": -7.7, "upper_mark_eV": -0.6}}, "shares_within_0.3_eV_of_the_valence_band_top_percent": {"Cu 3d": 56, "S 3p": 24, "N 2p": 11, "C 2p": 4, "H 1s": 1, "the rest": 4}, "shares_within_0.3_eV_of_the_conduction_band_bottom_percent": {"C 2p": 46, "N 2p": 42, "Cu 3d": 4, "H 1s": 3, "S 3p": 1, "the rest": 4}, "shares_of_the_highest_filled_state_percent": {"Cu 3d": 53, "S 3p": 22, "N 2p": 14, "C 2p": 5, "H 1s": 1, "the rest": 5}, "shares_of_the_lowest_empty_state_percent": {"C 2p": 45, "N 2p": 41, "Cu 3d": 5, "H 1s": 3, "S 3p": 2, "the rest": 5}}, "structure": {"cell": {"a": 5.911, "b": 9.748, "c": 12.637, "alpha": 90.62, "beta": 103.54, "gamma": 97.98}, "sites": [["N", "2i", 0.0331, 0.4373, 0.2269], ["N", "2i", 0.307, 0.5072, 0.6586], ["N", "2i", 0.4044, 0.36, 0.0538], ["H", "2i", 0.0136, 0.9516, 0.3996], ["H", "2i", 0.0447, 0.1923, 0.4463], ["H", "2i", 0.0993, 0.6533, 0.2181], ["H", "2i", 0.1322, 0.5938, 0.3513], ["H", "2i", 0.1485, 0.1725, 0.9033], ["H", "2i", 0.2147, -0.0047, 0.114], ["H", "2i", 0.2495, 0.2271, 0.2028], ["H", "2i", 0.2464, 0.3061, 0.7099], ["H", "2i", 0.3425, 0.4348, 0.8161], ["H", "2i", 0.3699, 0.9484, 0.3298], ["H", "2i", 0.3405, 0.2044, 0.5906], ["H", "2i", 0.4459, 0.873, 0.7484], ["H", "2i", 0.4067, 0.3561, 0.4407], ["H", "2i", 0.4744, 0.1083, 0.8305], ["Cu", "2i", 0.1385, 0.4193, 0.0926], ["C", "2i", 0.0243, 0.5776, 0.2676], ["C", "2i", 0.0715, 0.0233, 0.1458], ["C", "2i", 0.0898, 0.154, 0.1941], ["C", "2i", 0.0851, 0.661, 0.7306], ["C", "2i", 0.1099, 0.8051, 0.5221], ["C", "2i", 0.0977, 0.8056, 0.7692], ["C", "2i", 0.1428, 0.8862, 0.4357], ["C", "2i", 0.1323, 0.0711, 0.8639], ["C", "2i", 0.2258, 0.6233, 0.6529], ["C", "2i", 0.2284, 0.4111, 0.7339], ["C", "2i", 0.2724, 0.718, 0.5676], ["C", "2i", 0.2999, 0.9022, 0.7772], ["C", "2i", 0.3165, 0.0341, 0.8238], ["C", "2i", 0.3421, 0.8836, 0.3959], ["C", "2i", 0.4325, 0.6531, 0.9814], ["C", "2i", 0.4708, 0.7143, 0.5258], ["C", "2i", 0.5052, 0.7978, 0.4412], ["S", "2i", 0.2093, 0.6687, 0.0351]], "relaxed_in": "r²SCAN+rVV10", "starting_structure": "a measured one from the Crystallography Open Database"}, "ground_state": {"method": "r²SCAN+rVV10", "program": "our DFT code", "energy_above_hull_meV_per_atom": 221, "magnetic_order": "none"}, "notes_on_the_results": {"notes": ["What a shell has below the lowest energy that is counted, as in the 2s bands of N, O and F, is left out, so its count can be short. That limit may run through a band here, so the marks and centres of H 1s and C 2p may depend on it.", "The remaining notes are on the crystal's structure and ground state.", "Its volume ends 7% smaller than in the measured structure from which it began. The calculation leaves out thermal and zero-point expansion."]}, "run_times": {"this_property": ["Our DFT code, r²SCAN+rVV10 single point with density of states (72 atoms, 45 k-points, 300-point k-mesh for the density of states): 3.3 min on 16 vCPUs (AMD EPYC)."]}}